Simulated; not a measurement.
{"material": "amorphous Mg₀.₈Ba₀.₂O₁ on monolayer WS₂", "family": "amorphous insulators on monolayer channels", "design": {"channel": "WS2", "host": "Mg", "guest": "Ba", "share": 0.2, "nitrogen": 0}, "what": "one periodic stack of amorphous Mg₀.₈Ba₀.₂O₁ and monolayer WS₂, with two interfaces", "formula": "Ba13Mg52W12H8O69S24", "method": "A stack is periodic, with one perfect trigonal prismatic sheet of 12 formula units between the two faces of a film of the insulator. The film was melted and quenched alone by the learned potential PET-MAD, with every mass set to 25 u, and four hydrogens on each face, which extra anions balance (two H₂O in an oxide). Restraints kept it within 21 Å, the anions apart, and each hydrogen on an anion near its face. That potential, with D3's dispersion, laid the sheet on the film and set the stack's height. Then r²SCAN+rVV10 relaxed its atoms for up to about eight steps at Γ, and r²SCAN at one other k-point lined up the sheet and the film's middle by the potentials at their atoms. The insulator's edges are medians over 6 cells of the glass alone, which PET-MAD quenched and r²SCAN relaxed. They are from PBE0 with 1/ε∞ of exact exchange, in one snapshot of PET-MAD's zero-point and 300 K vibrations. The sheet is cut from the 2H crystal, as r²SCAN+rVV10 relaxes that. Its edges are the free sheet's in HSE06, each moved as spin–orbit coupling moves r²SCAN's. The code is our DFT code, but for the crystal, the spin–orbit shifts and the glass's ε∞, which are VASP's.", "check_against_measurements": {"summary": "This method failed its check, against 20 barriers for holes by photoemission on MoS₂ and WS₂ of one or more layers. A change of insulator was 1.31 eV off (root mean square), where 0.5 was allowed and predicting no change gives 1.28. The values were 1.0 eV off, and the worst, one each of TiO₂ and ZnO, 2.5 eV. Three changes of channel on silica were 0.95 eV off, against 0.57. Six conduction edges by internal photoemission were from 0.4 eV too low to 1.4 eV too high. These figures are from before hydrogen was tethered to the anions in the melt. The channel's gap, which the barrier for electrons subtracts, is unchecked, as are the density, the permittivity and the bonds.", "properties": {}}, "caveats": ["The barriers rest on the dipoles of the film's faces, which the potential and the assumed amount of hydrogen set, and the standard errors leave that out. The potential feels no long-range field, and nothing keeps a film unpolarised. So a stack's barriers are for the film's middle, between faces whose own can differ by 2 eV. An insulator that is grown on a sheet may meet it quite differently, and its screening of the sheet's gap isn't included.", "A stack has a gap if r²SCAN gives it over 0.3 eV at its one k-point. The others are averaged in, and the mean is unsound if they are the majority.", "By our own rule, a cell is partly crystallised if its cations' strongest Bragg peak is over half a perfect crystal's. Glassy ones have 0.15 to 0.4 of it, and some lie between.", "The hybrid's gaps of these glasses can miss those of real films by about 2 eV either way. Silica's is 9.9 eV against a measured 8.9 (Afanas'ev and Stesmans, 2000).", "The quick quench leaves defects in some films, such as molecules of water, or silicon with under four anions."], "this_stack": {"electron_barrier_ev": 3.492, "hole_barrier_ev": -0.19, "r2scan_gap_at_one_k_point_ev": 0.46}, "mean_of_all_stacks": {"electron_barrier_ev": 3.209, "hole_barrier_ev": 0.093, "percent_with_a_gap": 75.0}, "partly_crystallised": false, "strongest_bragg_peak_of_the_cations": 0.189, "closest_pair_across_without_hydrogen": {"atoms": "S–O", "angstrom": 2.98}, "hydrogens_on_no_anion": 0, "oxygens_with_two_or_more_hydrogens": 0, "quench_ps": 15.3, "structure_from_learned_potential": {"lattice_angstrom": [[10.97, 0.0, 0.0], [-5.485, 9.5, 0.0], [0.0, 0.0, 26.492]], "sites_fractional": [["W", 0.1788, 0.6986, 0.0516], ["S", 0.8451, 0.3649, 0.9925], ["S", 0.8446, 0.3645, 0.1107], ["W", 0.3463, 0.0318, 0.0513], ["S", 0.0119, 0.6975, 0.9924], ["S", 0.0121, 0.6994, 0.1102], ["W", 0.1775, 0.1989, 0.0517], ["S", 0.8442, 0.8651, 0.992], ["S", 0.8475, 0.8677, 0.109], ["W", 0.3448, 0.5317, 0.052], ["S", 0.0117, 0.1987, 0.9923], ["S", 0.0105, 0.1977, 0.1106], ["W", 0.5108, 0.8646, 0.0514], ["S", 0.1784, 0.5315, 0.9929], ["S", 0.1779, 0.5319, 0.1108], ["W", 0.5108, 0.3641, 0.052], ["S", 0.1801, 0.0335, 0.9929], ["S", 0.1784, 0.0313, 0.1095], ["W", 0.6783, 0.6993, 0.0515], ["S", 0.3445, 0.3653, 0.9932], ["S", 0.3445, 0.3646, 0.1109], ["W", 0.8453, 0.0329, 0.051], ["S", 0.5113, 0.6975, 0.9926], ["S", 0.5119, 0.6992, 0.1104], ["W", 0.6781, 0.1995, 0.0514], ["S", 0.3448, 0.8646, 0.9923], ["S", 0.3452, 0.8653, 0.1105], ["W", 0.8464, 0.5313, 0.0518], ["S", 0.5117, 0.1999, 0.9923], ["S", 0.5116, 0.198, 0.1107], ["W", 0.0122, 0.8649, 0.0508], ["S", 0.6793, 0.5324, 0.9941], ["S", 0.6788, 0.5316, 0.1103], ["W", 0.0112, 0.3646, 0.0517], ["S", 0.6775, 0.0323, 0.9929], ["S", 0.6779, 0.0322, 0.1096], ["O", 0.7412, 0.6434, 0.4681], ["Ba", 0.1984, 0.7506, 0.8537], ["Mg", 0.9464, 0.8094, 0.3247], ["Mg", 0.6943, 0.3149, 0.7642], ["Mg", 0.9268, 0.4638, 0.4174], ["Mg", 0.6957, 0.9629, 0.5837], ["Ba", 0.2343, 0.416, 0.4496], ["Mg", 0.8037, 0.153, 0.6654], ["Ba", 0.7318, 0.7255, 0.2186], ["Mg", 0.5696, 0.5719, 0.73], ["O", 0.2467, 0.2091, 0.7188], ["O", 0.2578, 0.8575, 0.5861], ["Mg", 0.7175, 0.917, 0.3662], ["O", 0.8025, 0.9275, 0.5275], ["O", 0.0787, 0.606, 0.7815], ["Mg", 0.5052, 0.1482, 0.3155], ["O", 0.4943, 0.179, 0.7518], ["O", 0.4103, 0.442, 0.5374], ["Mg", 0.1748, 0.914, 0.528], ["O", 0.7136, 0.8088, 0.6214], ["O", 0.3201, 0.1123, 0.5154], ["O", 0.6985, 0.4962, 0.7499], ["O", 0.732, 0.6961, 0.8437], ["O", 0.9478, 0.4249, 0.3264], ["Ba", 0.0232, 0.3627, 0.7611], ["Mg", 0.7993, 0.4811, 0.3092], ["O", 0.3112, 0.0061, 0.6738], ["O", 0.335, 0.1605, 0.303], ["Mg", 0.7936, 0.5112, 0.5131], ["Mg", 0.8178, 0.7775, 0.5654], ["Mg", 0.4495, 0.0137, 0.6234], ["O", 0.0024, 0.2348, 0.3831], ["O", 0.4094, 0.8805, 0.7724], ["Mg", 0.3748, 0.6223, 0.3003], ["Ba", 0.8036, 0.1593, 0.4882], ["Ba", 0.1803, 0.1316, 0.2352], ["Mg", 0.5776, 0.9107, 0.2775], ["O", 0.1395, 0.4014, 0.6697], ["O", 0.6747, 0.3164, 0.8394], ["O", 0.3192, 0.2084, 0.84], ["Mg", 0.5118, 0.1664, 0.5399], ["O", 0.4655, 0.4725, 0.7937], ["Mg", 0.3297, 0.1472, 0.4453], ["O", 0.8578, 0.4628, 0.2356], ["Mg", 0.2534, 0.0119, 0.3551], ["Mg", 0.8224, 0.0009, 0.7615], ["O", 0.1343, 0.8271, 0.3314], ["O", 0.413, 0.6647, 0.6134], ["O", 0.7699, 0.2773, 0.4157], ["Mg", 0.9899, 0.0715, 0.5636], ["Mg", 0.3843, 0.0306, 0.8011], ["O", 0.0183, 0.9014, 0.5687], ["O", 0.4316, 0.0873, 0.3965], ["Mg", 0.3935, 0.2811, 0.7685], ["O", 0.1965, 0.6237, 0.285], ["Mg", 0.1311, 0.0458, 0.8343], ["O", 0.0495, 0.2889, 0.262], ["O", 0.1014, 0.2372, 0.5201], ["Mg", 0.8892, 0.1017, 0.2735], ["O", 0.7453, 0.9743, 0.2245], ["Mg", 0.658, 0.1097, 0.8472], ["O", 0.5942, 0.9851, 0.6644], ["Mg", 0.5672, 0.7899, 0.6722], ["Mg", 0.1072, 0.2079, 0.6722], ["Ba", 0.7191, 0.4365, 0.6502], ["O", 0.8047, 0.3037, 0.7052], ["Mg", 0.3713, 0.2197, 0.657], ["O", 0.4881, 0.4583, 0.6615], ["Ba", 0.105, 0.4331, 0.5749], ["Mg", 0.8573, 0.8854, 0.6751], ["O", 0.1885, 0.1594, 0.615], ["Mg", 0.7529, 0.8346, 0.4637], ["Mg", 0.8446, 0.8859, 0.8676], ["O", 0.736, 0.0642, 0.3198], ["Mg", 0.6462, 0.4959, 0.8283], ["O", 0.482, 0.7077, 0.2369], ["Ba", 0.5175, 0.7393, 0.8118], ["O", 0.973, 0.9944, 0.3014], ["Mg", 0.5497, 0.4547, 0.4909], ["O", 0.4291, 0.6495, 0.72], ["Mg", 0.2421, 0.826, 0.2706], ["Mg", 0.1466, 0.9336, 0.6256], ["Mg", 0.5555, 0.0392, 0.7316], ["O", 0.5125, 0.2154, 0.6105], ["O", 0.4359, 0.9625, 0.2857], ["O", 0.1326, 0.8694, 0.2216], ["O", 0.7112, 0.9663, 0.8787], ["O", 0.3197, 0.4478, 0.3388], ["O", 0.1981, 0.1266, 0.3947], ["O", 0.8978, 0.6058, 0.3795], ["O", 0.0339, 0.8989, 0.8874], ["O", 0.9186, 0.0819, 0.6975], ["O", 0.5202, 0.419, 0.8941], ["Mg", 0.4929, 0.2277, 0.8783], ["O", 0.6585, 0.922, 0.4336], ["O", 0.9535, 0.4919, 0.4954], ["O", 0.7157, 0.0938, 0.7795], ["Ba", 0.2406, 0.7375, 0.7061], ["O", 0.87, 0.151, 0.5961], ["Mg", 0.3796, 0.7835, 0.5603], ["O", 0.8693, 0.8695, 0.3954], ["Mg", 0.1322, 0.6526, 0.4744], ["Mg", 0.359, 0.4002, 0.8557], ["Mg", 0.3525, 0.2925, 0.3558], ["Mg", 0.1819, 0.0079, 0.7236], ["Mg", 0.275, 0.2448, 0.5498], ["O", 0.5438, 0.9932, 0.5545], ["O", 0.9517, 0.0116, 0.8118], ["O", 0.1114, 0.8153, 0.465], ["Ba", 0.6235, 0.5869, 0.3702], ["O", 0.7158, 0.5722, 0.5686], ["Mg", 0.0229, 0.4524, 0.2553], ["Ba", 0.9157, 0.7311, 0.7735], ["Mg", 0.9338, 0.7459, 0.4309], ["Ba", 0.4122, 0.8423, 0.4156], ["O", 0.6278, 0.3256, 0.4947], ["O", 0.277, 0.5201, 0.8683], ["Mg", 0.599, 0.2818, 0.4136], ["Mg", 0.3403, 0.5123, 0.6683], ["O", 0.7138, 0.7992, 0.7298], ["O", 0.1404, 0.5744, 0.4074], ["O", 0.4601, 0.0377, 0.8683], ["Mg", 0.5309, 0.5658, 0.5928], ["Mg", 0.1143, 0.3754, 0.332], ["O", 0.7831, 0.6521, 0.2943], ["Mg", 0.0136, 0.0678, 0.374], ["O", 0.6192, 0.3434, 0.339], ["O", 0.2979, 0.6661, 0.502], ["O", 0.454, 0.3588, 0.4256], ["O", 0.546, 0.769, 0.3345], ["Mg", 0.0829, 0.6319, 0.3467], ["O", 0.1825, 0.9364, 0.7904], ["O", 0.0186, 0.8613, 0.6855], ["Mg", 0.8343, 0.2353, 0.3567], ["H", 0.1089, 0.8209, 0.1899], ["H", 0.7286, 0.0045, 0.1924], ["H", 0.8121, 0.4389, 0.2035], ["H", 0.4295, 0.6962, 0.2066], ["H", 0.5769, 0.4871, 0.919], ["H", 0.2439, 0.5108, 0.9025], ["H", 0.6648, 0.9412, 0.911], ["H", 0.0622, 0.9094, 0.9221]]}, "structure_after_r2scan": {"lattice_angstrom": [[10.97, 0.0, 0.0], [-5.485, 9.5, 0.0], [0.0, 0.0, 26.492]], "sites_fractional": [["W", 0.1821, 0.7272, 0.0513], ["S", 0.8479, 0.3927, 0.991], ["S", 0.8472, 0.3923, 0.1097], ["W", 0.3482, 0.0587, 0.0509], ["S", 0.0153, 0.725, 0.9915], ["S", 0.0134, 0.7256, 0.1097], ["W", 0.1805, 0.2266, 0.0509], ["S", 0.8473, 0.8931, 0.9913], ["S", 0.8492, 0.8944, 0.1092], ["W", 0.3476, 0.5594, 0.051], ["S", 0.0145, 0.2265, 0.991], ["S", 0.0134, 0.2256, 0.1103], ["W", 0.5133, 0.893, 0.0504], ["S", 0.1809, 0.5598, 0.992], ["S", 0.1807, 0.5592, 0.1104], ["W", 0.513, 0.3924, 0.0506], ["S", 0.1829, 0.0612, 0.9918], ["S", 0.1809, 0.0588, 0.1095], ["W", 0.6813, 0.7267, 0.0505], ["S", 0.3464, 0.3927, 0.9916], ["S", 0.3472, 0.3926, 0.1104], ["W", 0.8476, 0.0603, 0.0503], ["S", 0.514, 0.7258, 0.9911], ["S", 0.5148, 0.7271, 0.1097], ["W", 0.6807, 0.227, 0.0504], ["S", 0.3471, 0.8926, 0.9909], ["S", 0.3483, 0.893, 0.1107], ["W", 0.8479, 0.5589, 0.0505], ["S", 0.5134, 0.2262, 0.9913], ["S", 0.5142, 0.2263, 0.11], ["W", 0.0147, 0.8926, 0.0503], ["S", 0.6814, 0.5598, 0.9919], ["S", 0.6807, 0.5584, 0.1094], ["W", 0.0137, 0.3922, 0.0508], ["S", 0.6804, 0.0608, 0.9915], ["S", 0.6803, 0.0602, 0.1094], ["O", 0.7393, 0.6309, 0.4663], ["Ba", 0.19, 0.7258, 0.8479], ["Mg", 0.9447, 0.7973, 0.3269], ["Mg", 0.6897, 0.3072, 0.7645], ["Mg", 0.9305, 0.4611, 0.4161], ["Mg", 0.695, 0.9536, 0.5821], ["Ba", 0.2354, 0.4098, 0.4491], ["Mg", 0.795, 0.1416, 0.6647], ["Ba", 0.7329, 0.7228, 0.2201], ["Mg", 0.5674, 0.562, 0.7291], ["O", 0.2447, 0.2016, 0.72], ["O", 0.2542, 0.846, 0.5886], ["Mg", 0.7151, 0.9089, 0.3665], ["O", 0.8016, 0.9168, 0.5275], ["O", 0.0696, 0.595, 0.777], ["Mg", 0.5079, 0.1416, 0.3145], ["O", 0.4879, 0.1684, 0.7585], ["O", 0.4066, 0.4302, 0.5359], ["Mg", 0.1736, 0.9036, 0.5294], ["O", 0.7164, 0.8067, 0.6229], ["O", 0.3198, 0.1015, 0.5156], ["O", 0.6985, 0.4909, 0.7501], ["O", 0.7309, 0.6844, 0.8513], ["O", 0.9538, 0.42, 0.3253], ["Ba", 0.0122, 0.3476, 0.7579], ["Mg", 0.8062, 0.4769, 0.3088], ["O", 0.3136, 0.9994, 0.6759], ["O", 0.3374, 0.155, 0.3028], ["Mg", 0.7923, 0.5016, 0.5131], ["Mg", 0.8179, 0.7702, 0.5676], ["Mg", 0.4494, 0.006, 0.6246], ["O", 0.0016, 0.2245, 0.3815], ["O", 0.3945, 0.8658, 0.777], ["Mg", 0.3759, 0.6145, 0.3], ["Ba", 0.8051, 0.1547, 0.488], ["Ba", 0.1798, 0.1193, 0.2371], ["Mg", 0.5799, 0.9046, 0.2774], ["O", 0.1374, 0.3942, 0.6698], ["O", 0.6797, 0.318, 0.8408], ["O", 0.3156, 0.2079, 0.8442], ["Mg", 0.5118, 0.1586, 0.5408], ["O", 0.4672, 0.4676, 0.7944], ["Mg", 0.3286, 0.1353, 0.445], ["O", 0.8731, 0.4728, 0.2321], ["Mg", 0.2541, 0.0027, 0.354], ["Mg", 0.818, 0.9953, 0.7625], ["O", 0.1372, 0.8219, 0.3263], ["O", 0.4122, 0.6548, 0.6136], ["O", 0.7741, 0.2749, 0.4151], ["Mg", 0.9875, 0.0625, 0.5631], ["Mg", 0.378, 0.0198, 0.8077], ["O", 0.0189, 0.8946, 0.5701], ["O", 0.4325, 0.0779, 0.3949], ["Mg", 0.387, 0.2728, 0.7709], ["O", 0.202, 0.6205, 0.2821], ["Mg", 0.126, 0.0437, 0.8376], ["O", 0.0515, 0.2811, 0.2601], ["O", 0.0989, 0.2274, 0.5192], ["Mg", 0.8909, 0.0943, 0.2734], ["O", 0.748, 0.9707, 0.2228], ["Mg", 0.6589, 0.1084, 0.8495], ["O", 0.5873, 0.9742, 0.6673], ["Mg", 0.5656, 0.7818, 0.6713], ["Mg", 0.1056, 0.1999, 0.6727], ["Ba", 0.7179, 0.4305, 0.6495], ["O", 0.7961, 0.2917, 0.7053], ["Mg", 0.3705, 0.2147, 0.657], ["O", 0.4853, 0.4487, 0.6612], ["Ba", 0.1048, 0.4226, 0.5742], ["Mg", 0.8577, 0.8832, 0.6768], ["O", 0.1887, 0.1538, 0.6153], ["Mg", 0.7512, 0.824, 0.464], ["Mg", 0.8379, 0.8809, 0.8703], ["O", 0.7376, 0.0567, 0.3195], ["Mg", 0.6493, 0.4912, 0.8261], ["O", 0.483, 0.6964, 0.2355], ["Ba", 0.5221, 0.7386, 0.809], ["O", 0.973, 0.9827, 0.2994], ["Mg", 0.5475, 0.4429, 0.49], ["O", 0.4294, 0.6424, 0.72], ["Mg", 0.25, 0.8227, 0.2671], ["Mg", 0.1463, 0.9282, 0.6273], ["Mg", 0.5427, 0.0264, 0.7342], ["O", 0.5127, 0.2079, 0.6115], ["O", 0.4429, 0.9623, 0.28], ["O", 0.1563, 0.868, 0.2112], ["O", 0.7086, 0.9633, 0.8835], ["O", 0.319, 0.4391, 0.338], ["O", 0.1965, 0.1141, 0.394], ["O", 0.9051, 0.6067, 0.3771], ["O", 0.0255, 0.9117, 0.8936], ["O", 0.9155, 0.0795, 0.6991], ["O", 0.5236, 0.4247, 0.8973], ["Mg", 0.4967, 0.2344, 0.8785], ["O", 0.6583, 0.9139, 0.4341], ["O", 0.9539, 0.4846, 0.495], ["O", 0.7044, 0.0793, 0.7818], ["Ba", 0.2384, 0.7263, 0.7029], ["O", 0.8663, 0.1421, 0.5957], ["Mg", 0.3774, 0.7738, 0.5617], ["O", 0.8678, 0.8589, 0.3943], ["Mg", 0.1323, 0.6447, 0.4753], ["Mg", 0.3622, 0.4031, 0.8568], ["Mg", 0.3491, 0.2829, 0.3563], ["Mg", 0.1865, 0.0018, 0.7263], ["Mg", 0.2719, 0.2336, 0.5491], ["O", 0.5406, 0.9834, 0.5556], ["O", 0.9435, 0.0041, 0.8141], ["O", 0.1145, 0.8089, 0.465], ["Ba", 0.6234, 0.5763, 0.3694], ["O", 0.7132, 0.565, 0.5681], ["Mg", 0.0291, 0.4483, 0.2548], ["Ba", 0.9136, 0.7299, 0.7739], ["Mg", 0.9346, 0.7382, 0.4316], ["Ba", 0.4111, 0.8354, 0.4196], ["O", 0.6274, 0.3152, 0.4947], ["O", 0.2834, 0.5262, 0.8697], ["Mg", 0.6003, 0.2734, 0.4128], ["Mg", 0.3387, 0.5037, 0.6685], ["O", 0.7151, 0.7927, 0.7322], ["O", 0.1444, 0.5716, 0.407], ["O", 0.4657, 0.0439, 0.8745], ["Mg", 0.5252, 0.5532, 0.5914], ["Mg", 0.1146, 0.3651, 0.3314], ["O", 0.7851, 0.6448, 0.2922], ["Mg", 0.0122, 0.0574, 0.3738], ["O", 0.6265, 0.3357, 0.3373], ["O", 0.2972, 0.6572, 0.503], ["O", 0.4534, 0.3478, 0.4245], ["O", 0.5482, 0.7611, 0.3331], ["Mg", 0.091, 0.6295, 0.3452], ["O", 0.1776, 0.9321, 0.7951], ["O", 0.0196, 0.8598, 0.6878], ["Mg", 0.8351, 0.2294, 0.3561], ["H", 0.0756, 0.7805, 0.2013], ["H", 0.7272, 0.0087, 0.1934], ["H", 0.8082, 0.4156, 0.2064], ["H", 0.4233, 0.6857, 0.2073], ["H", 0.5993, 0.5193, 0.9044], ["H", 0.252, 0.5187, 0.9041], ["H", 0.6411, 0.9228, 0.9105], ["H", 0.0542, 0.8868, 0.9241]]}, "definitions": "The barrier for holes is the channel's valence edge less the insulator's, and that for electrons is the insulator's conduction edge less the channel's. By our own rule, the glass's valence edge passes over one filled level for every 20 anions, which in oxides usually puts it 0.2 to 0.7 eV under the highest, and with nitrogen can put it further. Its conduction edge passes over up to as many empty levels that are spread over fewer than ten atoms.", "run_times": ["r²SCAN and HSE06 on the channel in our DFT code, 2 runs (3 to 12 atoms): 22 to 28 s each on 16 vCPUs (AMD EPYC, Intel Xeon).", "melt, quench and vibrations of the glass with PET-MAD, 6 runs (120 atoms): 1,067 to 2,972 s each on 4 vCPUs (AMD EPYC, Intel Xeon).", "r²SCAN relaxation of the glass in our DFT code, 6 runs (120 atoms): 136 to 436 s each on 16 vCPUs (AMD EPYC, Intel Xeon).", "levels of the glass in our DFT code, once with HSE06 and twice with dielectric-dependent PBE0, 6 runs (120 atoms): 425 to 1,077 s each on 16 vCPUs (AMD EPYC, Intel Xeon).", "melt and quench of the film with PET-MAD, 16 runs (142 atoms): 2,231 to 6,253 s each on 4 vCPUs (AMD EPYC).", "relaxation of the sheet on the film with PET-MAD and D3, 16 runs (178 atoms): 315 to 728 s each on 4 vCPUs (AMD EPYC).", "r²SCAN+rVV10 relaxation of the stack in our DFT code, 16 runs (178 atoms): 97 to 326 s each on 16 vCPUs (AMD EPYC, Intel Xeon)."]}